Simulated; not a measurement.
{"formula": "Ba14Sn3As12", "space_group": "R3", "property": "spin–orbit splittings at the band edges", "method": {"name": "r²SCAN with spin–orbit coupling", "program": "dft", "known_error": "In our tests on 11 semiconductors with no atom heavier than tellurium, r²SCAN's split-off energies were typically 5% under the measured ones (in Carrier and Wei, arXiv:cond-mat/0403409), while its gaps are usually too narrow, and its spin splittings have had only one test against measurement (Sakano et al., arXiv:1205.3005)."}, "notes": ["The bands, and so the gap, were made self-consistent with spin–orbit coupling, with no atom moved.", "Coordinates of k are in the reciprocal axes of the conventional cell.", "The remaining notes are on the crystal's structure and ground state.", "The gap in r²SCAN+rVV10 is typically 20 to 30% too narrow, by our tests."], "structure": {"cell": {"a": 13.644, "c": 18.147}, "sites": [["Ba", "3a", 0, 0, 0], ["Ba", "3a", 0, 0, 0.2127], ["Ba", "9b", 0.04, 0.4406, 0.825], ["Ba", "9b", 0.0485, 0.5983, 0.0879], ["Ba", "9b", 0.0472, 0.5978, 0.5833], ["Ba", "9b", 0.0669, 0.2551, 0.6778], ["Sn", "3a", 0, 0, 0.3987], ["Sn", "3a", 0, 0, 0.5584], ["Sn", "3a", 0, 0, 0.7961], ["As", "9b", 0.1592, 0.7087, 0.7682], ["As", "9b", 0.1731, 0.4628, 0.5254], ["As", "9b", 0.1721, 0.7137, 0.2587], ["As", "9b", 0.1726, 0.4686, 0.0099]], "relaxed_in": "r²SCAN+rVV10", "starting_structure": "a guess, made by putting other elements into another crystal's structure, and relaxing or resizing it with learned potentials"}, "values": {"r²SCAN_gap_without_the_coupling_eV": 1.23, "r²SCAN_gap_with_the_coupling_eV": 1.18, "valence_top_at": "near k = (0, 0, 0.06)", "conduction_bottom_at": "near k = (0.54, −0.17, 0.33)", "valence_spin_splitting_meV": 7, "valence_spin_splitting_coefficient_α_eV_Å": 0.16, "conduction_spin_splitting_meV": 12, "conduction_spin_splitting_coefficient_α_eV_Å": 0.1}, "ground_state": {"method": "r²SCAN+rVV10", "program": "dft", "energy_above_hull_meV_per_atom": 0, "magnetic_order": "none"}, "notes_on_the_results": {"notes": ["Without the coupling, neither edge is a threefold level that lies clear of the other bands, so no split-off energy is given.", "Spins at the valence edge: the band's two branches lie 6.9 meV apart. The edge lies 0.022 Å⁻¹ from Γ, where time reversal makes them meet, and 1.1 meV higher than the band there. Near Γ they part by 2αk, with a linear coefficient α of 0.16 eV Å along [0 0 1] and next to nothing across it. The spins keep mostly to one axis, along [0 0 1]. Their component along it makes up 100% of their squared length, with each direction of k weighted by its splitting squared. Rashba's pattern makes up 0% of the spins' squared length, with the same weights.", "Spins at the conduction edge: the band's two branches lie 12 meV apart. The edge lies 0.099 Å⁻¹ from the zone-boundary point k = (0.5, 0, 0.5), where time reversal makes them meet, and 4.2 meV lower than the band there. Near that point they part by 2αk, with a linear coefficient α of 0.10 eV Å roughly along [0 3 −1] and under 0.05 across it. The spins mix Rashba's pattern with a radial one. Their component along any one axis makes up at most 79% of their squared length, with each direction of k weighted by its splitting squared. The points that are equivalent to it, or nearly, have other axes, and over them all the share is 41%. Rashba's pattern makes up 18% of the spins' squared length, with the same weights."]}, "run_times": {"this_property": ["r²SCAN single point, 2 runs (29 atoms): 15 s (3×3×3 k-mesh) and 22 s (50 k-points) on 16 vCPUs (AMD EPYC).", "r²SCAN single point with band energies, 3 runs (29 atoms, 3×3×3 k-mesh): from 29 s (bands at 15 k-points) to 54 s (bands at 45 k-points) on 16 vCPUs (AMD EPYC), summing to 2.0 min.", "r²SCAN+SOC single point with band energies (29 atoms, 3×3×3 k-mesh, with a search for the band edges over many further k-points): 4.5 min on 16 vCPUs (AMD EPYC).", "Together these used 1.9 vCPU-hours."]}}